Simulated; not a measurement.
{"formula": "MgHg2S3", "space_group": "Imm2", "property": "spin–orbit splittings at the band edges", "method": {"name": "r²SCAN with spin–orbit coupling", "program": "dft", "known_error": "In our tests on 11 semiconductors with no atom heavier than tellurium, r²SCAN's split-off energies were typically 5% under the measured ones (in Carrier and Wei, arXiv:cond-mat/0403409), while its gaps are usually too narrow, and its spin splittings have had only one test against measurement (Sakano et al., arXiv:1205.3005)."}, "notes": ["The bands, and so the gap, were made self-consistent with spin–orbit coupling, with no atom moved.", "Coordinates of k are in the reciprocal axes of the conventional cell.", "The remaining notes are on the crystal's structure and ground state.", "Without spin–orbit coupling, a narrow gap in r²SCAN+rVV10 of a compound of Sb, Te, Hg or Tl can be too wide as well as too narrow."], "structure": {"cell": {"a": 4.125, "b": 12.309, "c": 5.784}, "sites": [["Mg", "2a", 0, 0, 0], ["Hg", "4d", 0, 0.3349, 0.0052], ["S", "2b", 0, 0.5, 0.2739], ["S", "4d", 0, 0.1611, 0.2453]], "relaxed_in": "r²SCAN+rVV10", "starting_structure": "a calculated one from the Alexandria database"}, "values": {"r²SCAN_gap_without_the_coupling_eV": 0.97, "r²SCAN_gap_with_the_coupling_eV": 0.95, "valence_top_at": "near k = (0.01, 0, 0)", "conduction_bottom_at": "Γ", "valence_spin_splitting_meV": 15, "valence_spin_splitting_coefficient_α_eV_Å": 0.62, "conduction_spin_splitting_meV": 0, "conduction_spin_splitting_coefficient_α_eV_Å": 0.14}, "ground_state": {"method": "r²SCAN+rVV10", "program": "dft", "energy_above_hull_meV_per_atom": 54, "magnetic_order": "none"}, "notes_on_the_results": {"notes": ["Without the coupling, the valence edge at Γ has three levels within 165 meV. With it, the second pair of levels there lies 86 meV lower than the first, and the third 175 meV lower. The closest fit to one threefold level has a split-off energy of 50 meV. That doesn't count as a value, since unrelated levels can fit an energy so far under their spread by chance.", "Without the coupling, the conduction edge isn't a threefold level that lies clear of the other bands, so it gets no split-off energy.", "Spins at the valence edge: the band's two branches lie 15 meV apart. The edge lies 0.012 Å⁻¹ from Γ, where time reversal makes them meet, and 3.0 meV higher than the band there. Near Γ they part by 2αk, with a linear coefficient α of 0.62 eV Å along [1 0 0] and next to nothing across it. The spins keep mostly to one axis, along [0 1 0]. Their component along it makes up 99% of their squared length, with each direction of k weighted by its splitting squared.", "Spins at the conduction edge: the band's two branches lie within 1 meV of each other. Near Γ they part by 2αk, with a linear coefficient α of 0.14 eV Å along [1 0 0] and next to nothing across it. The spins keep mostly to one axis, along [0 1 0]. Their component along it makes up 100% of their squared length, with each direction of k weighted by its splitting squared."]}, "run_times": {"this_property": ["r²SCAN single point, 2 runs (6 atoms): 3 s (64 k-points) and 7 s (243 k-points) on 4 vCPUs (AMD EPYC).", "r²SCAN single point with band energies, 2 runs (6 atoms, 144 k-points): 6 s (bands at 4 k-points) and 16 s (bands at 162 k-points) on 4 vCPUs (AMD EPYC).", "r²SCAN+SOC single point with band energies (6 atoms, 120 k-points, with a search for the band edges): 58 s on 16 vCPUs (Intel Xeon).", "Together these used 18 vCPU-minutes."]}}